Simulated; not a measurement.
{"formula": "Ba8Pd5Ag", "space_group": "I-4", "property": "electric field gradients and quadrupole couplings", "method": {"name": "r²SCAN", "program": "our DFT code", "known_error": "In our tests on 74 crystals, 83 quadrupole couplings of various elements lay typically 10% from the measured ones, and within 25% four times in five, though small ones can be far off."}, "notes": ["The gradients are for atoms at rest. Vzz is the tensor's principal value of largest size. A coupling is the size of eQVzz/h, for the isotope's tabulated quadrupole moment Q (Stone, IAEA, INDC(NDS)-0833, 2021). A site's number counts its element's sites in the structure's order."], "caution": "Some of these results are doubtful; see the notes after them.", "structure": {"cell": {"a": 9.928, "c": 9.823}, "sites": [["Ba", "8g", 0.06, 0.3078, 0.9331], ["Ba", "8g", 0.0669, 0.1794, 0.3167], ["Pd", "2a", 0, 0, 0], ["Pd", "8g", 0.1295, 0.2473, 0.6253], ["Ag", "2c", 0, 0.5, 0.25]], "relaxed_in": "r²SCAN", "starting_structure": "a calculated one from the Alexandria database"}, "values": {"sites": {"Ba1": {"Vzz_1e21_V_per_m2": -2.76, "asymmetry": 0.43, "Vzz_axis": "at 58° to its shortest bond (to Pd)", "isotope": "137Ba", "quadrupole_coupling_size_MHz": 15.7, "highest_NQR_line_MHz": 8.11}, "Ba2": {"Vzz_1e21_V_per_m2": -3.98, "asymmetry": 0.52, "Vzz_axis": "at 55° to its shortest bond (to Pd)", "isotope": "137Ba", "quadrupole_coupling_size_MHz": 22.7, "highest_NQR_line_MHz": 11.9}, "Pd1": {"Vzz_1e21_V_per_m2": -4.5, "asymmetry": 0.0, "isotope": "105Pd", "quadrupole_coupling_size_MHz": 71.8, "highest_NQR_line_MHz": 21.6}, "Pd2": {"Vzz_1e21_V_per_m2": -5.29, "asymmetry": 0.29, "isotope": "105Pd", "quadrupole_coupling_size_MHz": 84.4, "highest_NQR_line_MHz": 24.9}, "Ag": {"Vzz_1e21_V_per_m2": -4.19, "asymmetry": 0.0}}}, "ground_state": {"method": "r²SCAN", "program": "our DFT code", "energy_above_hull_meV_per_atom": 27, "magnetic_order": "none"}, "notes_on_the_results": {"notes": ["The gradient at Pd1 and Pd2 is what is left of large parts that cancel. In our repeats of gradients over 0.3 × 10²¹ V/m² that passed our other checks, our DFT code's and VASP's sizes differed by over a quarter at 3 of 36 sites of Pd and 12 of 55 of Pt.", "At Pd1, Pd2 and Ag, a coarser mesh of k-points may change the gradient by up to a quarter, or by 0.04 × 10²¹ V/m² where it is small."]}, "run_times": {"this_property": ["Our DFT code, r²SCAN single point with electric field gradients, 2 runs (14 atoms): 15 s (192 k-points) and 30 s (500 k-points) on 16 vCPUs (AMD EPYC)."]}}